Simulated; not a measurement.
{"series": "S (in place of Cu) paired with another guest in Cu", "what_changes": "the other guest", "about": "These values are gathered from the members' own records, and the series may have further members that aren't given here. A pair of members is compared in the methods that have both. The methods disagree on it if two put it in opposite orders, each by more than any stated margin, and it's otherwise too close to tell if one is within that margin. Signs are counted likewise. A percentage is null where the mean size is within the margin. Agreement between methods doesn't show that they're right.", "quantities": [{"quantity": "the greatest binding energy among the forms calculated, positive where the two attract, in eV", "methods_and_checks": ["Plane-wave PAW DFT in VASP 6.6.1, at 0 K and with no zero-point energy, in one periodic supercell of the ideal crystal. The learned potential PET-MAD proposed starts, and r²SCAN relaxed them. PBEsol and RPBE are single points on those structures, scaled to each one's own volume, and might themselves prefer others. All three share r²SCAN's corrections for a denser k-mesh and for elastic images. Against five measured pairs of substitutional metals in Cu and Ag, r²SCAN's mean error is 0.03 eV (29%), and it missed our mark on their differences, so close members may be out of order. It binds six measured pairs with interstitial guests in Nb and Ta 8 to 80% too weakly, which met our mark for two interstitials, and missed it for an interstitial with a substitutional guest. Compounds haven't been checked. In three tests in Al and Cu, a larger cell moved r²SCAN's values by 0.001 to 0.08 eV (2 to 60%)."], "members": [{"member": "Ag (in place of Cu)", "note": "r²SCAN's are 2.79 Å apart.", "r²SCAN": 0.045, "PBEsol": 0.019, "RPBE": 0.05}, {"member": "Al (in place of Cu)", "note": "r²SCAN's are 5.13 Å apart.", "r²SCAN": 0.014, "PBEsol": 0.015, "RPBE": 0.025}, {"member": "B (between the sites)", "note": "r²SCAN's are 1.83 Å apart. Its own record lists doubts.", "r²SCAN": 0.511, "PBEsol": 0.523, "RPBE": 0.458}, {"member": "C (between the sites)", "note": "r²SCAN's are 3.43 Å apart. Its own record lists doubts.", "r²SCAN": 0.095, "PBEsol": 0.065, "RPBE": 0.11}, {"member": "Cl (in place of Cu)", "note": "r²SCAN's are 3.03 Å apart. Its own record lists doubts.", "r²SCAN": 0.494, "PBEsol": 0.412, "RPBE": 0.418}, {"member": "Co (in place of Cu)", "note": "r²SCAN's are 2.36 Å apart. Its own record lists doubts.", "r²SCAN": 0.027, "PBEsol": 0.19, "RPBE": 0.13}, {"member": "F (in place of Cu)", "note": "r²SCAN's are 2.91 Å apart. Its own record lists doubts.", "r²SCAN": 0.492, "PBEsol": 0.424, "RPBE": 0.388}, {"member": "H (between the sites)", "note": "r²SCAN's are 3.19 Å apart.", "r²SCAN": 0.022, "PBEsol": 0.007, "RPBE": 0.04}, {"member": "Mg (in place of Cu)", "note": "r²SCAN's are 2.63 Å apart.", "r²SCAN": 0.187, "PBEsol": 0.169, "RPBE": 0.182}, {"member": "Mn (in place of Cu)", "note": "r²SCAN's are 2.50 Å apart.", "r²SCAN": 0.107, "PBEsol": 0.115, "RPBE": 0.114}, {"member": "Mo (in place of Cu)", "note": "r²SCAN's are 2.38 Å apart. Its own record lists doubts.", "r²SCAN": 0.311, "PBEsol": 0.34, "RPBE": 0.338}, {"member": "N (between the sites)", "note": "r²SCAN's are 3.36 Å apart. Its own record lists doubts.", "r²SCAN": 0.181, "PBEsol": 0.136, "RPBE": 0.162}, {"member": "Ni (in place of Cu)", "note": "r²SCAN's are 2.21 Å apart.", "r²SCAN": 0.124, "PBEsol": 0.121, "RPBE": 0.118}, {"member": "O (between the sites)", "note": "r²SCAN's are 3.19 Å apart.", "r²SCAN": 0.249, "PBEsol": 0.192, "RPBE": 0.253}, {"member": "P (in place of Cu)", "note": "r²SCAN's are 3.14 Å apart. Its own record lists doubts.", "r²SCAN": 0.14, "PBEsol": 0.092, "RPBE": 0.161}, {"member": "Ru (in place of Cu)", "note": "r²SCAN's are 2.30 Å apart.", "r²SCAN": 0.193, "PBEsol": 0.217, "RPBE": 0.203}, {"member": "S (in place of Cu)", "note": "r²SCAN's are 3.12 Å apart. Its own record lists doubts.", "r²SCAN": 0.376, "PBEsol": 0.301, "RPBE": 0.332}, {"member": "Si (in place of Cu)", "note": "r²SCAN's are 3.79 Å apart.", "r²SCAN": 0.032, "PBEsol": 0.014, "RPBE": 0.055}, {"member": "Ta (in place of Cu)", "note": "r²SCAN's are 2.46 Å apart. Its own record lists doubts.", "r²SCAN": 0.286, "PBEsol": 0.285, "RPBE": 0.289}, {"member": "Ti (in place of Cu)", "note": "r²SCAN's are 2.40 Å apart.", "r²SCAN": 0.359, "PBEsol": 0.335, "RPBE": 0.366}, {"member": "W (in place of Cu)", "note": "r²SCAN's are 2.38 Å apart. Its own record lists doubts.", "r²SCAN": 0.222, "PBEsol": 0.251, "RPBE": 0.263}, {"member": "Zr (in place of Cu)", "note": "r²SCAN's are 2.56 Å apart.", "r²SCAN": 0.501, "PBEsol": 0.466, "RPBE": 0.47}], "agreement": {"margin": 0.02, "all methods": {"on_each_member's_sign": {"agree": 18, "disagree": 0, "too_close_to_tell": 4}, "on_each_pair's_order": {"agree": 192, "disagree": 11, "too_close_to_tell": 28}}, "PBEsol against r²SCAN": {"on_each_member's_sign": {"agree": 18, "disagree": 0, "too_close_to_tell": 4}, "on_each_pair's_order": {"agree": 194, "disagree": 10, "too_close_to_tell": 27}, "mean_difference": -0.0127, "mean_absolute_difference_as_percent_of_the_mean_size": 16.3, "mean_absolute_difference_in_changes_between_members_as_percent_of_their_mean_size": 26.6}, "RPBE against r²SCAN": {"on_each_member's_sign": {"agree": 21, "disagree": 0, "too_close_to_tell": 1}, "on_each_pair's_order": {"agree": 202, "disagree": 0, "too_close_to_tell": 29}, "mean_difference": -0.00195, "mean_absolute_difference_as_percent_of_the_mean_size": 12.7, "mean_absolute_difference_in_changes_between_members_as_percent_of_their_mean_size": 22.9}}}, {"quantity": "the binding energy of the closest form calculated (r²SCAN's lowest of any within 0.15 Å of the least distance), positive where the two attract, in eV", "methods_and_checks": ["Plane-wave PAW DFT in VASP 6.6.1, at 0 K and with no zero-point energy, in one periodic supercell of the ideal crystal. The learned potential PET-MAD proposed starts, and r²SCAN relaxed them. PBEsol and RPBE are single points on those structures, scaled to each one's own volume, and might themselves prefer others. All three share r²SCAN's corrections for a denser k-mesh and for elastic images. Against five measured pairs of substitutional metals in Cu and Ag, r²SCAN's mean error is 0.03 eV (29%), and it missed our mark on their differences, so close members may be out of order. It binds six measured pairs with interstitial guests in Nb and Ta 8 to 80% too weakly, which met our mark for two interstitials, and missed it for an interstitial with a substitutional guest. Compounds haven't been checked. In three tests in Al and Cu, a larger cell moved r²SCAN's values by 0.001 to 0.08 eV (2 to 60%)."], "members": [{"member": "Ag (in place of Cu)", "note": "r²SCAN's are 2.79 Å apart.", "r²SCAN": 0.045, "PBEsol": 0.019, "RPBE": 0.05}, {"member": "Al (in place of Cu)", "note": "r²SCAN's are 2.83 Å apart.", "r²SCAN": -0.112, "PBEsol": -0.074, "RPBE": -0.039}, {"member": "B (between the sites)", "note": "r²SCAN's are 1.83 Å apart. Its own record lists doubts.", "r²SCAN": 0.511, "PBEsol": 0.523, "RPBE": 0.458}, {"member": "C (between the sites)", "note": "r²SCAN's are 1.75 Å apart. Its own record lists doubts.", "r²SCAN": 0.005, "PBEsol": 0.033, "RPBE": -0.025}, {"member": "Cl (in place of Cu)", "note": "r²SCAN's are 3.03 Å apart. Its own record lists doubts.", "r²SCAN": 0.494, "PBEsol": 0.412, "RPBE": 0.418}, {"member": "Co (in place of Cu)", "note": "r²SCAN's are 2.36 Å apart. Its own record lists doubts.", "r²SCAN": 0.027, "PBEsol": 0.19, "RPBE": 0.13}, {"member": "F (in place of Cu)", "note": "r²SCAN's are 2.91 Å apart. Its own record lists doubts.", "r²SCAN": 0.492, "PBEsol": 0.424, "RPBE": 0.388}, {"member": "H (between the sites)", "note": "r²SCAN's are 2.49 Å apart.", "r²SCAN": -0.032, "PBEsol": -0.074, "RPBE": 0.021}, {"member": "Mg (in place of Cu)", "note": "r²SCAN's are 2.63 Å apart.", "r²SCAN": 0.187, "PBEsol": 0.169, "RPBE": 0.182}, {"member": "Mn (in place of Cu)", "note": "r²SCAN's are 2.50 Å apart.", "r²SCAN": 0.107, "PBEsol": 0.115, "RPBE": 0.114}, {"member": "Mo (in place of Cu)", "note": "r²SCAN's are 2.38 Å apart. Its own record lists doubts.", "r²SCAN": 0.311, "PBEsol": 0.34, "RPBE": 0.338}, {"member": "N (between the sites)", "note": "r²SCAN's are 2.74 Å apart. Its own record lists doubts.", "r²SCAN": -0.227, "PBEsol": -0.281, "RPBE": -0.138}, {"member": "Ni (in place of Cu)", "note": "r²SCAN's are 2.21 Å apart.", "r²SCAN": 0.124, "PBEsol": 0.121, "RPBE": 0.118}, {"member": "O (between the sites)", "note": "r²SCAN's are 2.64 Å apart.", "r²SCAN": 0.229, "PBEsol": 0.182, "RPBE": 0.253}, {"member": "P (in place of Cu)", "note": "r²SCAN's are 3.14 Å apart. Its own record lists doubts.", "r²SCAN": 0.14, "PBEsol": 0.092, "RPBE": 0.161}, {"member": "Ru (in place of Cu)", "note": "r²SCAN's are 2.30 Å apart.", "r²SCAN": 0.193, "PBEsol": 0.217, "RPBE": 0.203}, {"member": "S (in place of Cu)", "note": "r²SCAN's are 3.12 Å apart. Its own record lists doubts.", "r²SCAN": 0.376, "PBEsol": 0.301, "RPBE": 0.332}, {"member": "Si (in place of Cu)", "note": "r²SCAN's are 3.09 Å apart.", "r²SCAN": -0.111, "PBEsol": -0.106, "RPBE": -0.024}, {"member": "Ta (in place of Cu)", "note": "r²SCAN's are 2.46 Å apart. Its own record lists doubts.", "r²SCAN": 0.286, "PBEsol": 0.285, "RPBE": 0.289}, {"member": "Ti (in place of Cu)", "note": "r²SCAN's are 2.40 Å apart.", "r²SCAN": 0.359, "PBEsol": 0.335, "RPBE": 0.366}, {"member": "W (in place of Cu)", "note": "r²SCAN's are 2.38 Å apart. Its own record lists doubts.", "r²SCAN": 0.222, "PBEsol": 0.251, "RPBE": 0.263}, {"member": "Zr (in place of Cu)", "note": "r²SCAN's are 2.56 Å apart.", "r²SCAN": 0.501, "PBEsol": 0.466, "RPBE": 0.47}], "agreement": {"margin": 0.02, "all methods": {"on_each_member's_sign": {"agree": 19, "disagree": 2, "too_close_to_tell": 1}, "on_each_pair's_order": {"agree": 202, "disagree": 9, "too_close_to_tell": 20}}, "PBEsol against r²SCAN": {"on_each_member's_sign": {"agree": 20, "disagree": 0, "too_close_to_tell": 2}, "on_each_pair's_order": {"agree": 205, "disagree": 7, "too_close_to_tell": 19}, "mean_difference": -0.0085, "mean_absolute_difference_as_percent_of_the_mean_size": 16.9, "mean_absolute_difference_in_changes_between_members_as_percent_of_their_mean_size": 22.3}, "RPBE against r²SCAN": {"on_each_member's_sign": {"agree": 20, "disagree": 1, "too_close_to_tell": 1}, "on_each_pair's_order": {"agree": 212, "disagree": 1, "too_close_to_tell": 18}, "mean_difference": 0.00914, "mean_absolute_difference_as_percent_of_the_mean_size": 17.7, "mean_absolute_difference_in_changes_between_members_as_percent_of_their_mean_size": 24.2}}}]}